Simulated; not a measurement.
{"formula": "C12H16BN6NaS3", "space_group": "P-1", "property": "band gap", "method": {"name": "HSE06, without phonons or spin–orbit coupling, but for the values that name the coupling", "program": "dft", "known_error": "In our tests on crystals other than halides to which it gave 4 to 6 eV, HSE06 missed 14 measured band gaps by 0.4 eV on average, nearly always too narrow, and 28 edges of absorption by as much, either way."}, "notes": ["HSE06's band edges were sought on its k-mesh, at points where the ground state's bands lie at or near their edges, and where its own levels pointed to a narrower gap. So a place that symmetry doesn't fix is usually taken from those bands, and is only rough.", "Coordinates of k are in the reciprocal axes of the conventional cell."], "values": {"band_gap_eV": 4.21, "gap_type": "direct", "valence_top_at": "near k = (−0.11, 0.02, 0.13)", "conduction_bottom_at": "near k = (−0.11, 0.02, 0.13)", "least_direct_gap_eV": 4.21, "band_gap_with_spin_orbit_eV": 4.21}, "structure": {"cell": {"a": 7.905, "b": 9.962, "c": 11.287, "alpha": 78.68, "beta": 83.16, "gamma": 71.61}, "sites": [["Na", "2i", 0.1955, 0.0464, 0.0447], ["B", "2i", 0.2604, 0.8724, 0.7863], ["C", "2i", 0.0389, 0.8016, 0.6769], ["C", "2i", 0.0986, 0.27, 0.4787], ["C", "2i", 0.1499, 0.8417, 0.4847], ["C", "2i", 0.19, 0.1442, 0.7704], ["C", "2i", 0.2053, 0.397, 0.7269], ["C", "2i", 0.2357, 0.5086, 0.0044], ["C", "2i", 0.2415, 0.8848, 0.5564], ["C", "2i", 0.3756, 0.4722, 0.2008], ["C", "2i", 0.4512, 0.1762, 0.693], ["C", "2i", 0.4708, 0.0335, 0.7114], ["C", "2i", 0.4775, 0.2953, 0.0911], ["C", "2i", 0.4952, 0.6345, 0.7385], ["N", "2i", 0.0265, 0.7889, 0.5601], ["N", "2i", 0.174, 0.8598, 0.6748], ["N", "2i", 0.2775, 0.2439, 0.7288], ["N", "2i", 0.309, 0.0144, 0.7585], ["N", "2i", 0.3611, 0.4285, 0.0953], ["N", "2i", 0.4313, 0.7437, 0.8065], ["H", "2i", 0.0386, 0.3174, 0.5586], ["H", "2i", 0.0738, 0.4199, 0.7741], ["H", "2i", 0.1275, 0.35, 0.405], ["H", "2i", 0.1516, 0.4448, -0.0078], ["H", "2i", 0.1599, 0.8711, 0.8746], ["H", "2i", 0.154, 0.8476, 0.3879], ["H", "2i", 0.1543, 0.6079, 0.0343], ["H", "2i", 0.1939, 0.454, 0.6336], ["H", "2i", 0.224, 0.1867, 0.5015], ["H", "2i", 0.2938, 0.4319, 0.7725], ["H", "2i", 0.3072, 0.5334, 0.9186], ["H", "2i", 0.2931, 0.5749, 0.2212], ["H", "2i", 0.3507, 0.9299, 0.5332], ["H", "2i", 0.4122, 0.0568, 0.2987], ["H", "2i", 0.4421, 0.641, 0.6534], ["H", "2i", 0.4553, 0.7643, 0.3387], ["S", "2i", 0.0254, 0.8222, 0.1713], ["S", "2i", 0.093, 0.2477, 0.2048], ["S", "2i", 0.4964, 0.1999, 0.9785]], "relaxed_in": "r²SCAN+rVV10", "starting_structure": "a measured one from the Crystallography Open Database"}, "ground_state": {"method": "r²SCAN+rVV10", "program": "dft", "energy_above_hull_meV_per_atom": 186, "band_gap_eV": 3.46, "magnetic_order": "none"}, "notes_on_the_results": {"notes": ["The valence bands are as high at Γ, to within 0.01 eV.", "Spin–orbit coupling doesn't change the gap in r²SCAN on this structure, and so is taken not to change HSE06's."]}, "run_times": {"this_property": ["HSE06 single point with band energies (78 atoms, 8 k-points, bands at 7 k-points): 45 s on 32 vCPUs (AMD EPYC).", "r²SCAN single point, 2 runs (78 atoms): 11 s (12 k-points) and 31 s (60 k-points) on 16 vCPUs (AMD EPYC).", "r²SCAN single point with band energies, 2 runs (78 atoms, 12 k-points): 24 s (bands at 30 k-points) and 52 s (bands at 68 k-points) on 16 vCPUs (AMD EPYC).", "r²SCAN+SOC single point with band energies (78 atoms, 12 k-points, with a search for the band edges over many further k-points): 47 s on 16 vCPUs (AMD EPYC).", "Together these used 68 vCPU-minutes.", "Of these, the runs added for a study of the band edges with spin–orbit coupling (methods run: r²SCAN, r²SCAN+SOC) used 44 vCPU-minutes.", "A calculation may also rest on runs that weren't added for it."]}}